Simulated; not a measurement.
{"material": "amorphous SiO₂/largely crystalline HfO₂ with an oxide layer of 75% Ti and 25% Mg", "family": "dipole layers between amorphous silica and largely crystalline hafnia", "design": {"dopant": "Mg", "codopant": "Ti", "share": 75}, "added_cations_1e14_per_cm2": {"Mg": 1.81, "Ti": 5.44}, "method": "Learned potentials made this structure. NEP89 quenched the two films, and PET-MAD relaxed them, and then, with every mass set to 25 u, melted the middle of the stack at 5000 K, held it at 3200 K for 4.5 ps, cooled it to 1400 K in 9 ps and then to 100 K, and relaxed it. r²SCAN at 500 eV (PAW, Γ point, dipole correction) then relaxed it for up to 12 steps, towards 0.12 eV/Å. Atoms tagged 0 stayed where the potentials put them, and those tagged 2 moved as one body. The undoped stacks' and crystalline oxides' values were calculated beforehand in the DFT code, with the same PAW files. A threshold shift is the vacuum step of a blank, which is the same stack with a layer of HfO₂, less this stack's.", "check_against_measurements": "This method missed its check: for six elements, differences between mean shifts were 0.32 V off, where 0.25 was allowed and predicting no change gives 0.44. That supports a large change's direction, and not its size. The other quantities are unchecked. Measured with Ti alone, in other stacks: about +0.25 V for 1 nm of its oxide (Maeng et al., Applied Physics Letters 96, 082905, 2010).", "limits": "There is no silicon channel, gate metal or fixed charge, and the layer was put at the interface by hand. The potentials have no explicit long-range electrostatics. PET-MAD's energies favour large dipoles more than r²SCAN's do, so it probably exaggerates differences between layers. The slab's free faces can set its gap. The melt's height is fixed by an assumed volume for each oxide, which the added thickness mostly repeats.", "note": "This is one small glass. Its step scatters from glass to glass by 0.6 to 1.2 V, depending on the layer, so only the mean of many is a prediction. A state's shares are as the DFT code divides it among the atoms, and another division would give other shares.", "zero_of_the_shifts": "The blank only adds HfO₂ to HfO₂, which should shift nothing, yet its vacuum step lies 0.26 ± 0.05 V from that of the stack with no layer, for an unknown cause. So the zero of these shifts is unsure by about that much, and those from the blank were mostly more negative than the measured ones. This layer's mean shift is negative from the blank and positive from the stack with no layer, so the calculation doesn't show which way it moves a threshold.", "threshold_shift_of_all_cells_V": {"mean": -0.209, "standard_error": 0.064, "cells": 125, "mean_from_the_stack_with_no_layer": 0.057}, "r2SCAN": {"vacuum_step_hafnia_less_silica_eV": -1.435, "slab_gap_eV": 3.584, "highest_filled_state_shares": {"Si": 0.0, "O": 0.95, "Hf": 0.04, "Ti": 0.0, "Mg": 0.0}, "lowest_empty_state_shares": {"Si": 0.01, "O": 0.19, "Hf": 0.0, "Ti": 0.79, "Mg": 0.0}, "threshold_shift_V": -0.431, "largest_force_left_eV_per_angstrom": 0.083, "dopants": {"Mg": {"effective_coordination_number": 5.22, "oxygen_bond_angstrom": 2.131, "share_of_its_oxygens_on_Si": 0.4, "share_of_its_oxygens_on_Hf": 0.5}, "Ti": {"effective_coordination_number": 4.66, "oxygen_bond_angstrom": 1.895, "share_of_its_oxygens_on_Si": 0.45, "share_of_its_oxygens_on_Hf": 0.27}}, "Si_O_Si_bridges": 42, "oxygens_on_one_Si": 12, "O_O_bonds": 0}, "structure_from_the_learned_potentials": {"cell_angstrom": [10.5, 10.5, 29.0], "elements": "Si O O O O Si O Si O O O O O O O O Si O O O O Si Si O Si Si Si Si O O O O O O O O O Si O O O Si Si O O O Si O Si Si Si Si O O Si O O O O O O O Si Si O O Si Si O Si O O O O O O O Hf O O O O O O Hf Hf Hf Hf Hf Hf Hf O O Hf Hf Hf Hf Hf Hf Hf Hf Hf Hf O O O O O Hf O O O Hf O O Hf O O O O O O O O O O O O O Hf O O Hf O O O O O Hf O O O O O O O O O O O Ti O O O Ti Ti Mg Ti O O Ti O O O Ti Mg", "tags": "0000011001100101111111111000100010000001101111100111010010010100111111102211121211121211122221211111122122122111212211122212221222112222111221121111111111111111111111", "positions_angstrom": [[9.438, 1.567, 7.628], [3.667, 6.087, 7.787], [10.252, 8.343, 6.007], [7.912, 2.169, 7.78], [0.241, 3.894, 8.909], [0.162, 6.874, 12.04], [5.565, 6.874, 16.091], [0.986, 3.529, 7.535], [6.335, 0.138, 7.542], [6.787, 5.494, 11.66], [5.671, 7.822, 12.304], [3.45, 8.221, 9.31], [4.907, 9.695, 5.65], [1.051, 2.137, 10.998], [9.073, 8.654, 8.506], [6.304, 3.982, 17.383], [8.931, 3.915, 14.918], [4.455, 1.481, 14.309], [0.313, 5.463, 11.244], [2.157, 0.464, 12.579], [1.687, 6.522, 15.271], [6.323, 6.939, 11.091], [8.983, 1.526, 13.186], [1.595, 7.204, 12.696], [9.991, 4.858, 9.979], [6.342, 1.71, 7.897], [2.511, 9.424, 8.72], [1.383, 8.343, 6.21], [1.973, 0.482, 15.282], [2.467, 2.821, 7.658], [5.47, 8.047, 7.59], [5.261, 2.635, 7.081], [7.96, 5.269, 14.818], [9.355, 0.16, 6.847], [1.267, 4.969, 6.861], [10.402, 2.577, 6.772], [9.43, 6.233, 9.247], [3.481, 10.419, 6.062], [10.253, 1.352, 9.021], [2.001, 10.322, 9.965], [5.356, 6.593, 9.819], [2.72, 5.62, 6.54], [2.245, 1.026, 11.046], [9.18, 3.548, 10.572], [5.938, 1.721, 9.472], [4.086, 4.097, 12.701], [0.345, 5.932, 15.916], [7.583, 8.795, 6.262], [6.082, 9.27, 6.727], [5.292, 1.553, 10.934], [1.952, 7.758, 14.186], [9.042, 7.708, 9.803], [2.229, 6.995, 5.777], [7.713, 0.729, 13.845], [9.071, 9.065, 6.918], [2.196, 9.582, 5.492], [10.394, 1.098, 13.879], [1.453, 8.596, 7.816], [3.56, 4.339, 5.874], [7.588, 7.763, 10.482], [3.37, 10.364, 7.702], [10.153, 8.002, 10.971], [4.518, 7.212, 8.599], [3.714, 2.834, 6.561], [9.128, 1.246, 11.585], [9.522, 6.708, 13.21], [1.522, 1.209, 13.888], [8.56, 6.782, 14.5], [9.543, 6.998, 15.847], [10.0, 2.103, 10.49], [3.677, 1.731, 10.771], [3.457, 1.497, 5.631], [0.337, 9.771, 21.482], [3.841, 1.997, 21.69], [0.73, 8.817, 14.475], [0.168, 8.587, 17.895], [5.584, 0.697, 19.604], [7.34, 0.524, 23.071], [5.708, 3.326, 19.83], [7.336, 9.77, 21.484], [1.952, 5.861, 19.564], [2.011, 3.342, 19.898], [0.388, 3.109, 17.89], [5.588, 6.931, 23.502], [7.304, 4.731, 19.312], [3.839, 0.523, 23.069], [9.294, 1.616, 17.466], [7.339, 10.115, 19.33], [2.208, 7.432, 18.073], [2.088, 8.362, 21.966], [9.089, 3.115, 21.986], [9.087, 4.489, 23.455], [2.09, 1.674, 23.506], [9.012, 7.406, 18.202], [5.589, 8.361, 21.966], [0.39, 9.972, 19.386], [2.137, 2.076, 18.28], [5.493, 2.22, 18.14], [5.627, 7.316, 18.118], [3.745, 4.856, 19.424], [3.952, 10.024, 19.358], [7.338, 5.781, 23.081], [3.838, 5.782, 23.08], [5.689, 8.654, 19.824], [9.088, 6.93, 23.501], [5.587, 9.736, 23.433], [5.484, 0.175, 11.83], [2.086, 4.489, 23.455], [5.589, 3.113, 21.987], [2.129, 8.847, 16.607], [7.381, 8.796, 17.715], [2.163, 0.629, 19.68], [0.338, 5.78, 23.079], [5.577, 5.885, 19.634], [3.836, 4.521, 21.501], [0.339, 0.524, 23.069], [9.198, 0.609, 19.318], [5.982, 3.564, 14.468], [4.174, 8.771, 17.808], [0.337, 4.522, 21.5], [5.588, 4.489, 23.455], [7.339, 4.523, 21.5], [2.165, 8.598, 19.728], [0.339, 2.0, 21.691], [9.091, 9.734, 23.434], [2.087, 6.93, 23.5], [3.874, 0.891, 17.628], [3.838, 7.245, 21.684], [0.337, 7.244, 21.683], [9.089, 8.36, 21.966], [9.218, 5.932, 19.53], [8.946, 3.436, 19.713], [2.09, 3.113, 21.986], [9.089, 1.673, 23.508], [7.338, 7.244, 21.683], [7.34, 1.999, 21.692], [0.525, 5.948, 17.533], [5.478, 5.893, 13.923], [0.27, 4.579, 19.35], [5.591, 1.674, 23.508], [2.089, 9.736, 23.434], [3.712, 3.364, 18.063], [9.006, 8.637, 19.836], [3.834, 9.77, 21.481], [7.487, 7.951, 14.524], [2.021, 2.737, 14.041], [6.076, 2.576, 11.926], [3.806, 6.248, 17.918], [5.639, 9.718, 14.862], [8.641, 2.952, 16.143], [0.65, 9.784, 16.047], [10.408, 4.587, 15.174], [7.242, 1.137, 17.749], [8.825, 3.132, 13.506], [3.773, 3.241, 14.254], [5.638, 4.97, 15.748], [3.726, 9.913, 15.92], [5.4, 7.658, 14.132], [9.306, 10.436, 16.238], [0.72, 0.641, 17.633], [5.892, 4.274, 12.734], [3.931, 4.413, 15.667], [3.503, 8.216, 14.328], [7.408, 6.224, 17.883], [5.83, 0.577, 13.577], [7.555, 9.638, 15.697]]}, "structure_after_r2SCAN": {"cell_angstrom": [10.5, 10.5, 29.0], "elements": "Si O O O O Si O Si O O O O O O O O Si O O O O Si Si O Si Si Si Si O O O O O O O O O Si O O O Si Si O O O Si O Si Si Si Si O O Si O O O O O O O Si Si O O Si Si O Si O O O O O O O Hf O O O O O O Hf Hf Hf Hf Hf Hf Hf O O Hf Hf Hf Hf Hf Hf Hf Hf Hf Hf O O O O O Hf O O O Hf O O Hf O O O O O O O O O O O O O Hf O O Hf O O O O O Hf O O O O O O O O O O O Ti O O O Ti Ti Mg Ti O O Ti O O O Ti Mg", "tags": "0000011001100101111111111000100010000001101111100111010010010100111111102211121211121211122221211111122122122111212211122212221222112222111221121111111111111111111111", "positions_angstrom": [[9.438, 1.567, 7.628], [3.667, 6.087, 7.787], [10.252, 8.343, 6.007], [7.912, 2.169, 7.78], [0.241, 3.894, 8.909], [0.294, 6.883, 11.929], [5.704, 6.836, 15.93], [0.986, 3.529, 7.535], [6.335, 0.138, 7.542], [6.902, 5.462, 11.539], [5.725, 7.777, 12.235], [3.45, 8.221, 9.31], [4.907, 9.695, 5.65], [1.094, 2.152, 10.974], [9.073, 8.654, 8.506], [6.438, 3.892, 17.204], [9.044, 3.872, 14.803], [4.552, 1.448, 14.211], [0.438, 5.471, 11.148], [2.208, 0.418, 12.523], [1.821, 6.464, 15.049], [6.388, 6.914, 11.025], [9.067, 1.473, 13.134], [1.751, 7.23, 12.521], [10.011, 4.864, 9.97], [6.342, 1.71, 7.897], [2.511, 9.424, 8.72], [1.383, 8.343, 6.21], [2.085, 0.46, 15.207], [2.467, 2.821, 7.658], [5.47, 8.047, 7.59], [5.261, 2.635, 7.081], [8.08, 5.229, 14.694], [9.355, 0.16, 6.847], [1.267, 4.969, 6.861], [10.402, 2.577, 6.772], [9.43, 6.233, 9.247], [3.481, 10.419, 6.062], [10.253, 1.352, 9.021], [1.99, 10.332, 9.94], [5.387, 6.576, 9.786], [2.72, 5.62, 6.54], [2.267, 1.024, 11.013], [9.22, 3.559, 10.602], [5.952, 1.733, 9.462], [4.213, 4.09, 12.555], [0.501, 5.868, 15.725], [7.583, 8.795, 6.262], [6.082, 9.27, 6.727], [5.315, 1.498, 10.908], [2.093, 7.744, 14.025], [9.079, 7.715, 9.792], [2.229, 6.995, 5.777], [7.816, 0.653, 13.792], [9.071, 9.065, 6.918], [2.196, 9.582, 5.492], [10.483, 1.093, 13.834], [1.453, 8.596, 7.816], [3.56, 4.339, 5.874], [7.632, 7.791, 10.474], [3.37, 10.364, 7.702], [10.23, 8.023, 10.908], [4.518, 7.212, 8.599], [3.714, 2.834, 6.561], [9.19, 1.196, 11.538], [9.674, 6.671, 13.106], [1.61, 1.186, 13.828], [8.687, 6.739, 14.371], [9.689, 6.931, 15.709], [10.039, 2.113, 10.479], [3.709, 1.713, 10.757], [3.457, 1.497, 5.631], [0.497, 9.652, 21.273], [4.001, 1.878, 21.481], [0.875, 8.798, 14.324], [0.295, 8.512, 17.695], [5.731, 0.596, 19.413], [7.5, 0.406, 22.862], [5.867, 3.217, 19.63], [7.496, 9.652, 21.275], [2.124, 5.756, 19.374], [2.182, 3.234, 19.692], [0.57, 3.027, 17.69], [5.748, 6.813, 23.293], [7.461, 4.622, 19.098], [3.999, 0.404, 22.86], [9.449, 1.558, 17.337], [7.496, 10.025, 19.141], [2.38, 7.32, 17.876], [2.248, 8.243, 21.758], [9.249, 2.996, 21.777], [9.247, 4.37, 23.246], [2.25, 1.556, 23.297], [9.153, 7.319, 17.999], [5.748, 8.243, 21.757], [0.546, 9.871, 19.199], [2.3, 1.97, 18.081], [5.647, 2.11, 17.949], [5.79, 7.234, 17.963], [3.918, 4.743, 19.225], [4.102, 9.926, 19.164], [7.498, 5.663, 22.872], [3.998, 5.663, 22.871], [5.839, 8.554, 19.631], [9.248, 6.812, 23.292], [5.747, 9.617, 23.224], [5.52, 0.088, 11.741], [2.246, 4.37, 23.246], [5.749, 2.995, 21.778], [2.265, 8.757, 16.448], [7.525, 8.712, 17.527], [2.326, 0.532, 19.49], [0.498, 5.662, 22.87], [5.748, 5.779, 19.457], [3.996, 4.403, 21.292], [0.499, 0.406, 22.86], [9.347, 0.504, 19.155], [6.098, 3.506, 14.344], [4.326, 8.674, 17.616], [0.497, 4.404, 21.291], [5.748, 4.371, 23.246], [7.499, 4.405, 21.291], [2.314, 8.493, 19.526], [0.498, 1.881, 21.482], [9.251, 9.615, 23.225], [2.247, 6.812, 23.291], [4.034, 0.783, 17.437], [3.998, 7.126, 21.476], [0.497, 7.126, 21.474], [9.248, 8.242, 21.758], [9.392, 5.817, 19.293], [9.102, 3.31, 19.48], [2.25, 2.995, 21.777], [9.249, 1.555, 23.299], [7.498, 7.126, 21.474], [7.5, 1.881, 21.483], [0.733, 5.861, 17.33], [5.638, 5.829, 13.8], [0.446, 4.487, 19.14], [5.751, 1.555, 23.3], [2.249, 9.618, 23.226], [3.874, 3.26, 17.864], [9.152, 8.523, 19.639], [3.994, 9.651, 21.272], [7.618, 7.909, 14.388], [2.128, 2.711, 13.923], [6.14, 2.447, 11.944], [3.983, 6.152, 17.745], [5.754, 9.682, 14.758], [8.776, 2.923, 16.042], [0.766, 9.707, 15.93], [10.535, 4.526, 14.999], [7.398, 1.049, 17.575], [8.879, 3.078, 13.409], [3.88, 3.214, 14.106], [5.768, 4.914, 15.592], [3.855, 9.844, 15.792], [5.526, 7.616, 14.057], [9.44, 10.373, 16.111], [0.854, 0.555, 17.488], [6.015, 4.234, 12.616], [4.046, 4.387, 15.505], [3.641, 8.187, 14.208], [7.55, 6.136, 17.691], [5.92, 0.538, 13.467], [7.688, 9.626, 15.528]]}, "run_times": ["melt and quench of 2 cells with the learned potential PET-MAD, 64 runs (166 atoms): 2,293 to 5,733 s each on 4 vCPUs (AMD EPYC, Intel Xeon).", "r²SCAN relaxation, 127 runs (166 atoms): 90 to 1,188 s each on 16 vCPUs (AMD EPYC, Intel Xeon).", "HSE06 single point, 4 runs (166 atoms): 429 to 590 s each on 16 vCPUs (AMD EPYC)."]}